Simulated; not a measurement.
{"material": "amorphous SiO₂/largely crystalline HfO₂ with an oxide layer of 75% Ge and 25% Sr", "family": "dipole layers between amorphous silica and largely crystalline hafnia", "design": {"dopant": "Ge", "codopant": "Sr", "share": 25}, "added_cations_1e14_per_cm2": {"Ge": 5.44, "Sr": 1.81}, "method": "Learned potentials made this structure. NEP89 quenched the two films, and PET-MAD relaxed them, and then, with every mass set to 25 u, melted the middle of the stack at 5000 K, held it at 3200 K for 4.5 ps, cooled it to 1400 K in 9 ps and then to 100 K, and relaxed it. r²SCAN at 500 eV (PAW, Γ point, dipole correction) then relaxed it for up to 12 steps, towards 0.12 eV/Å. Atoms tagged 0 stayed where the potentials put them, and those tagged 2 moved as one body. The undoped stacks' and crystalline oxides' values were calculated beforehand in the DFT code, with the same PAW files. A threshold shift is the vacuum step of a blank, which is the same stack with a layer of HfO₂, less this stack's.", "check_against_measurements": "This method missed its check: for six elements, differences between mean shifts were 0.32 V off, where 0.25 was allowed and predicting no change gives 0.44. That supports a large change's direction, and not its size. The other quantities are unchecked. No measured shift was compared for Ge. Measured with Sr alone, in other stacks: the most negative of five caps of unknown dose (Kirsch et al., Applied Physics Letters, 2008), whose shifts were 0.25 to 0.6 V in size (Sivasubramani et al., VLSI Symposium 2007).", "limits": "There is no silicon channel, gate metal or fixed charge, and the layer was put at the interface by hand. The potentials have no explicit long-range electrostatics. PET-MAD's energies favour large dipoles more than r²SCAN's do, so it probably exaggerates differences between layers. The slab's free faces can set its gap. The melt's height is fixed by an assumed volume for each oxide, which the added thickness mostly repeats.", "note": "This is one small glass. Its step scatters from glass to glass by 0.6 to 1.2 V, depending on the layer, so only the mean of many is a prediction. A state's shares are as the DFT code divides it among the atoms, and another division would give other shares.", "zero_of_the_shifts": "The blank only adds HfO₂ to HfO₂, which should shift nothing, yet its vacuum step lies 0.26 ± 0.05 V from that of the stack with no layer, for an unknown cause. So the zero of these shifts is unsure by about that much, and those from the blank were mostly more negative than the measured ones.", "threshold_shift_of_all_cells_V": {"mean": -0.5, "standard_error": 0.07, "cells": 128, "mean_from_the_stack_with_no_layer": -0.235}, "r2SCAN": {"vacuum_step_hafnia_less_silica_eV": -2.053, "slab_gap_eV": 3.584, "highest_filled_state_shares": {"Si": 0.04, "O": 0.95, "Hf": 0.0, "Ge": 0.0, "Sr": 0.01}, "lowest_empty_state_shares": {"Si": 0.0, "O": 0.4, "Hf": 0.59, "Ge": 0.01, "Sr": 0.0}, "threshold_shift_V": 0.031, "largest_force_left_eV_per_angstrom": 0.049, "dopants": {"Ge": {"effective_coordination_number": 4.16, "oxygen_bond_angstrom": 1.78, "share_of_its_oxygens_on_Si": 0.32, "share_of_its_oxygens_on_Hf": 0.45}, "Sr": {"effective_coordination_number": 6.2, "oxygen_bond_angstrom": 2.609, "share_of_its_oxygens_on_Si": 0.27, "share_of_its_oxygens_on_Hf": 0.53}}, "Si_O_Si_bridges": 44, "oxygens_on_one_Si": 8, "O_O_bonds": 0}, "structure_from_the_learned_potentials": {"cell_angstrom": [10.5, 10.5, 29.0], "elements": "Si O Si O Si O Si Si O O O Si O Si O O O Si O O O O Si O Si O O O O Si O O O O O O Si Si Si Si Si O O O O O Si O O O O O O O O O Si O O O Si Si O O O Si O Si O O Si Si O O Hf Hf O O Hf O Hf O O O O Hf Hf O Hf O Hf O O Hf O O O O O Hf O Hf O O O O Hf O O O O Hf O O Hf O O Hf Hf O O Hf O Hf Hf O Hf O O O Hf O O O Hf O O O O O O Hf Hf O O Ge O Sr O Ge O Ge Ge O Sr O O O O Ge O O O Ge O O", "tags": "0101000011111101111111011001100100101110100001111000001000010100110100101212211221211221122211122111212111112212111122111222121212212212221212221111111111111111111111", "positions_angstrom": [[3.743, 9.258, 7.449], [5.369, 3.34, 10.997], [0.996, 9.025, 6.608], [3.107, 2.052, 10.947], [5.669, 6.847, 7.615], [3.729, 0.395, 7.662], [1.188, 6.043, 6.288], [9.689, 3.949, 6.057], [7.916, 6.089, 13.688], [1.719, 7.963, 13.146], [0.626, 10.229, 14.611], [8.724, 1.152, 9.527], [1.741, 6.912, 10.023], [1.837, 5.386, 10.56], [6.398, 7.084, 9.04], [5.736, 7.162, 12.949], [4.476, 2.212, 13.178], [6.657, 5.881, 12.688], [0.436, 4.679, 10.07], [8.774, 10.29, 10.354], [5.891, 4.522, 13.211], [1.923, 2.304, 13.476], [3.985, 4.706, 6.41], [8.437, 9.427, 12.942], [3.062, 1.61, 12.51], [5.349, 4.508, 5.484], [6.988, 3.467, 7.317], [8.945, 2.3, 10.692], [3.838, 8.484, 11.703], [10.188, 5.199, 8.722], [9.614, 4.097, 7.684], [8.368, 7.857, 10.791], [8.946, 6.193, 9.007], [3.477, 3.138, 6.648], [1.922, 5.474, 12.179], [4.702, 2.614, 8.73], [5.757, 3.055, 12.528], [9.165, 5.1, 13.902], [4.032, 3.146, 10.121], [4.295, 1.884, 7.345], [8.768, 2.526, 12.298], [2.595, 9.152, 6.3], [4.532, 5.652, 7.66], [8.241, 4.316, 5.351], [0.747, 9.041, 8.218], [3.103, 4.488, 10.021], [1.512, 6.36, 13.489], [9.189, 4.046, 12.672], [10.469, 6.032, 13.868], [8.18, 1.117, 6.313], [0.695, 7.567, 5.941], [9.844, 1.242, 8.322], [0.072, 10.287, 6.119], [0.232, 5.026, 5.47], [1.468, 9.288, 10.781], [2.716, 5.594, 5.884], [6.854, 4.629, 6.166], [5.634, 1.477, 6.533], [7.288, 1.22, 8.724], [7.181, 2.289, 12.677], [9.772, 1.103, 6.671], [8.042, 9.313, 11.433], [5.046, 8.304, 7.112], [3.22, 8.6, 8.842], [7.118, 5.665, 11.126], [7.697, 6.676, 9.959], [6.85, 6.189, 6.676], [1.721, 8.43, 9.426], [0.929, 5.877, 7.899], [10.278, 2.436, 5.873], [2.386, 9.05, 12.102], [7.044, 1.832, 7.228], [4.236, 6.881, 17.998], [3.125, 3.186, 21.636], [5.546, 1.33, 18.158], [1.876, 6.678, 23.222], [5.979, 4.933, 23.646], [9.66, 6.628, 18.125], [2.911, 10.161, 19.486], [0.729, 4.929, 23.649], [1.876, 3.18, 23.222], [5.732, 8.802, 16.176], [8.374, 3.18, 21.636], [4.282, 5.124, 16.344], [8.975, 4.324, 15.339], [9.788, 8.428, 22.118], [7.126, 3.181, 23.223], [1.568, 3.299, 17.991], [2.939, 3.133, 19.518], [0.732, 8.429, 23.643], [4.538, 8.432, 22.118], [5.653, 10.182, 21.833], [4.289, 4.98, 19.847], [5.465, 5.041, 18.099], [6.752, 6.661, 17.906], [0.731, 1.431, 23.645], [8.373, 6.684, 21.636], [6.983, 1.601, 19.625], [1.817, 6.266, 17.634], [5.653, 8.475, 18.204], [3.172, 4.934, 23.594], [8.109, 6.672, 19.5], [0.402, 6.677, 21.833], [4.235, 1.4, 19.971], [4.268, 8.425, 19.999], [0.358, 8.356, 16.214], [8.195, 10.232, 19.52], [9.505, 8.453, 19.974], [0.404, 3.181, 21.832], [3.123, 10.18, 21.635], [9.503, 3.352, 17.887], [9.789, 4.929, 22.119], [1.749, 4.99, 19.891], [8.726, 1.442, 16.161], [0.34, 1.448, 17.94], [1.753, 8.38, 19.489], [8.423, 1.434, 23.594], [1.875, 10.179, 23.22], [0.189, 8.439, 18.199], [1.729, 1.352, 19.49], [4.306, 10.171, 18.084], [9.789, 1.431, 22.118], [5.981, 1.431, 23.648], [7.125, 6.682, 23.221], [8.155, 3.22, 19.558], [3.173, 8.431, 23.593], [2.95, 6.698, 19.553], [3.173, 1.432, 23.588], [6.941, 3.397, 17.438], [8.42, 4.932, 23.591], [4.538, 4.932, 22.119], [9.547, 1.519, 19.85], [8.424, 8.431, 23.594], [8.373, 10.182, 21.637], [0.398, 4.934, 18.43], [5.652, 3.181, 21.834], [3.124, 6.681, 21.636], [5.982, 8.434, 23.645], [6.989, 4.868, 19.647], [0.4, 10.18, 21.832], [9.547, 4.874, 20.003], [4.541, 1.431, 22.117], [7.127, 10.181, 23.223], [5.652, 6.683, 21.831], [0.863, 2.074, 15.952], [5.374, 8.802, 12.465], [9.607, 10.166, 18.041], [3.363, 2.889, 15.657], [3.054, 8.161, 15.9], [1.77, 9.454, 15.835], [6.861, 10.218, 18.023], [3.082, 6.443, 16.291], [4.838, 10.125, 15.463], [5.338, 9.952, 13.772], [8.604, 9.617, 15.197], [1.583, 10.188, 17.588], [2.353, 5.807, 14.763], [7.045, 8.42, 19.728], [3.121, 0.113, 15.414], [8.389, 3.079, 16.425], [5.377, 1.211, 16.103], [9.685, 1.606, 13.286], [4.386, 3.096, 18.067], [0.585, 1.453, 14.339], [6.399, 9.49, 11.247], [2.698, 0.05, 12.653]]}, "structure_after_r2SCAN": {"cell_angstrom": [10.5, 10.5, 29.0], "elements": "Si O Si O Si O Si Si O O O Si O Si O O O Si O O O O Si O Si O O O O Si O O O O O O Si Si Si Si Si O O O O O Si O O O O O O O O O Si O O O Si Si O O O Si O Si O O Si Si O O Hf Hf O O Hf O Hf O O O O Hf Hf O Hf O Hf O O Hf O O O O O Hf O Hf O O O O Hf O O O O Hf O O Hf O O Hf Hf O O Hf O Hf Hf O Hf O O O Hf O O O Hf O O O O O O Hf Hf O O Ge O Sr O Ge O Ge Ge O Sr O O O O Ge O O O Ge O O", "tags": "0101000011111101111111011001100100101110100001111000001000010100110100101212211221211221122211122111212111112212111122111222121212212212221212221111111111111111111111", "positions_angstrom": [[3.743, 9.258, 7.449], [5.377, 3.621, 10.905], [0.996, 9.025, 6.608], [3.137, 2.234, 10.862], [5.669, 6.847, 7.615], [3.729, 0.395, 7.662], [1.188, 6.043, 6.288], [9.689, 3.949, 6.057], [7.925, 6.289, 13.717], [1.864, 8.182, 13.034], [0.743, 10.546, 14.428], [8.728, 1.292, 9.516], [1.648, 7.01, 10.032], [1.849, 5.478, 10.504], [6.398, 7.084, 9.04], [5.725, 7.397, 12.963], [4.52, 2.452, 13.068], [6.664, 6.123, 12.715], [0.457, 4.719, 10.077], [8.884, 10.566, 10.514], [5.881, 4.75, 13.176], [1.975, 2.575, 13.329], [3.985, 4.706, 6.41], [8.392, 9.37, 12.894], [3.109, 1.826, 12.42], [5.349, 4.508, 5.484], [6.988, 3.467, 7.317], [8.906, 2.592, 10.515], [3.928, 8.728, 11.554], [10.188, 5.199, 8.722], [9.614, 4.097, 7.684], [8.497, 8.067, 10.54], [8.946, 6.193, 9.007], [3.477, 3.138, 6.648], [2.054, 5.602, 12.113], [4.702, 2.614, 8.73], [5.79, 3.312, 12.425], [9.27, 5.412, 13.738], [4.053, 3.311, 10.04], [4.295, 1.884, 7.345], [8.8, 2.806, 12.129], [2.595, 9.152, 6.3], [4.532, 5.652, 7.66], [8.241, 4.316, 5.351], [0.747, 9.041, 8.218], [3.107, 4.632, 9.886], [1.61, 6.594, 13.334], [9.221, 4.317, 12.549], [10.527, 6.385, 13.58], [8.18, 1.117, 6.313], [0.695, 7.567, 5.941], [9.844, 1.242, 8.322], [0.072, 10.287, 6.119], [0.232, 5.026, 5.47], [1.514, 9.459, 10.708], [2.716, 5.594, 5.884], [6.854, 4.629, 6.166], [5.634, 1.477, 6.533], [7.288, 1.22, 8.724], [7.224, 2.569, 12.546], [9.772, 1.103, 6.671], [8.115, 9.419, 11.354], [5.046, 8.304, 7.112], [3.22, 8.6, 8.842], [7.188, 5.92, 11.187], [7.744, 6.803, 9.922], [6.85, 6.189, 6.676], [1.718, 8.502, 9.422], [0.929, 5.877, 7.899], [10.278, 2.436, 5.873], [2.485, 9.278, 11.987], [7.044, 1.832, 7.228], [4.532, 7.285, 17.69], [3.454, 3.587, 21.328], [5.843, 1.736, 17.837], [2.205, 7.079, 22.914], [6.308, 5.334, 23.338], [9.968, 7.011, 17.858], [3.233, 10.538, 19.194], [1.059, 5.33, 23.341], [2.206, 3.581, 22.914], [5.988, 9.224, 15.885], [8.703, 3.581, 21.328], [4.544, 5.527, 16.037], [9.336, 4.7, 15.208], [10.117, 8.829, 21.81], [7.455, 3.582, 22.915], [1.879, 3.677, 17.69], [3.261, 3.539, 19.217], [1.061, 8.83, 23.334], [4.868, 8.833, 21.81], [5.982, 10.583, 21.525], [4.607, 5.386, 19.531], [5.759, 5.438, 17.762], [7.057, 7.06, 17.596], [1.061, 1.832, 23.337], [8.702, 7.085, 21.328], [7.307, 1.983, 19.317], [2.117, 6.66, 17.393], [5.945, 8.868, 17.9], [3.502, 5.335, 23.286], [8.409, 7.06, 19.191], [0.731, 7.078, 21.525], [4.574, 1.802, 19.662], [4.596, 8.829, 19.691], [0.646, 8.659, 15.992], [8.483, 10.629, 19.215], [9.812, 8.859, 19.681], [0.733, 3.582, 21.524], [3.452, 10.581, 21.326], [9.771, 3.633, 17.616], [10.118, 5.33, 21.811], [2.046, 5.372, 19.593], [8.763, 1.816, 15.642], [0.66, 1.806, 17.769], [2.069, 8.76, 19.242], [8.752, 1.835, 23.286], [2.204, 10.58, 22.911], [0.5, 8.835, 17.954], [2.079, 1.758, 19.248], [4.6, 10.568, 17.78], [10.118, 1.832, 21.81], [6.31, 1.832, 23.34], [7.454, 7.082, 22.913], [8.436, 3.622, 19.268], [3.503, 8.832, 23.285], [3.259, 7.082, 19.252], [3.502, 1.834, 23.279], [7.211, 3.776, 17.168], [8.749, 5.333, 23.283], [4.868, 5.333, 21.811], [9.879, 1.892, 19.586], [8.753, 8.832, 23.286], [8.702, 10.583, 21.329], [0.696, 5.303, 18.126], [5.982, 3.582, 21.526], [3.453, 7.082, 21.328], [6.311, 8.835, 23.337], [7.289, 5.272, 19.345], [0.729, 10.581, 21.524], [9.858, 5.243, 19.692], [4.87, 1.832, 21.809], [7.456, 10.582, 22.915], [5.982, 7.084, 21.523], [0.942, 2.385, 15.766], [5.459, 9.012, 12.334], [9.878, 10.57, 17.727], [3.471, 3.307, 15.399], [3.309, 8.523, 15.554], [1.984, 9.8, 15.559], [7.157, 10.612, 17.709], [3.32, 6.822, 16.003], [5.022, 10.522, 15.198], [5.408, 10.304, 13.495], [8.685, 9.914, 15.077], [1.865, 10.536, 17.374], [2.394, 6.052, 14.654], [7.36, 8.817, 19.413], [3.299, 0.505, 15.215], [8.644, 3.407, 16.149], [5.576, 1.608, 15.813], [9.783, 1.843, 13.003], [4.675, 3.503, 17.759], [0.602, 1.761, 14.163], [6.491, 9.578, 11.072], [2.754, 0.27, 12.557]]}, "run_times": ["melt and quench of 2 cells with the learned potential PET-MAD, 64 runs (166 atoms): 2,012 to 7,295 s each on 4 vCPUs (AMD EPYC, Intel Xeon).", "r²SCAN relaxation, 128 runs (166 atoms): 103 to 1,021 s each on 16 vCPUs (AMD EPYC, Intel Xeon).", "HSE06 single point, 4 runs (166 atoms): 735 to 802 s each on 16 vCPUs (AMD EPYC, Intel Xeon)."]}